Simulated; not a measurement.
{"layers_of": "OH", "formula": "HO", "series": "Only the coverage changes.", "face": "TaSi₂(10-12)", "about": "Part of a network of reactions for the thermal atomic layer deposition of TaSi2 on itself. The slab was cut from the crystal at rev-vdW-DF2's lattice (a = 4.800, c = 6.586 Å), and is 7.6 Å thick, with its lowest 52% of atoms held and Si outermost. In rev-vdW-DF2 it had the lowest surface energy of 24 endings of 6 low-index faces that aren't polar, each in its smallest cell, at chemical potentials midway between those of the film's equilibria with its two neighbouring solids. In rev-vdW-DF2's tests of this slab with Cl, CO and an adatom, a finer k-mesh than the energies' moved an energy of adsorption by up to 0.009 eV (0.6%), a wider cell (where the site was the same) by 0.01 eV (0.7%), and more held layers by 0.06 eV (3.8%), where the percentages are of those energies' mean size.", "method": "Plane-wave PAW DFT in our DFT code. rev-vdW-DF2 made the structures and vibrations, from starts that learned potentials proposed, and r²SCAN+rVV10, optB88-vdW and RPBE are single points on those structures. optB88-vdW is close kin to rev-vdW-DF2, so their agreement shows little. RPBE has no dispersion, so it binds large fragments too weakly, to the slab and to each other. A star marks what is adsorbed. Energies are electronic, with no zero-point energy unless they say so. PET-MAD ran with D3 dispersion. The slab is Ta27Si60, with its lowest 45 atoms held, in a cell of 1.53 nm² by 25 Å, with a dipole correction. Its k-mesh is 2×2 shifted for structures and 3×3 shifted for energies, which are extrapolated from a Gaussian smearing of 0.2 eV. Each energy had a search for lower electronic states. rev-vdW-DF2's also tested for a magnet, and the other methods have spin only where it found one. Each layer is the lowest that was found with every copy whole and touching the slab, and with no atom of the slab over about 1.8 Å from its site. It has to repeat with the cell, so an order that doesn't fit is missed. Copies may not come within bonding distance, of about 1.25 single bonds, except by metal, Si or B atoms, or as bare P. Nothing here tests a layer against breaking up, or against a compound of the film.", "known_errors": ["Against 9 binding energies of H, O and small molecules on Ru, Rh and Ir, derived from measurements, the mean absolute error was 0.33 eV (29% of the mean size) in rev-vdW-DF2, 0.49 (43%) in r²SCAN+rVV10, 0.33 (29%) in optB88-vdW and 0.29 (25%) in RPBE. In rev-vdW-DF2, all of them were too strong. RPBE's error is mostly that of NH₃ and two alkanes, which it binds too weakly or not at all. In rev-vdW-DF2, 7 differences between them of over 0.2 eV (0.61 on average) were 25% off, and 100% had the right sign. So rev-vdW-DF2 missed our pass mark (0.2 eV and 25%, with differences under 50% off and 85% right in sign). Trends between faces are barely tested. No measured case had a halogen, a precursor or a large ligand, or was on Mo or a compound.", "Against the 7 densest layers seen in vacuum on Ru and Rh, the mean absolute error was 0.10 of a layer (17% of the mean size) in rev-vdW-DF2, 0.14 (23%) in r²SCAN+rVV10, 0.10 (17%) in optB88-vdW and 0.08 (14%) in RPBE. Ours end where one more molecule binds by under 30 kT, partly at assumed temperatures, and Cl's and Br's were 56% and 31% too dense in rev-vdW-DF2, though slow sticking may limit the measured ones. Against 2 measured falls of binding with coverage on Ru, the mean absolute error was 0.18 eV (41% of the mean size) in rev-vdW-DF2, 0.15 (34%) in r²SCAN+rVV10, 0.18 (40%) in optB88-vdW and 0.07 (16%) in RPBE. So rev-vdW-DF2 met our pass mark (20% in the layers, and 0.2 eV and 50% in the falls). No measured case was of a large ligand, or on Mo or a compound.", "For 42 random fragments and faces, a search twice as long from another seed differed by 0.010 eV a copy on average over 216 counts (4% of their mean change with coverage), and 0.24 at worst, where no atom of the slab had moved by over 0.8 Å. Where one had, it was 0.037 eV a copy on average over 69 counts (11% of their mean change with coverage), and 0.23 at worst.", "In 54 random cases with no spin in the narrower cells, VASP's r²SCAN+rVV10 gave the changes in a copy's mean energy with coverage within 0.011 eV of this program's on average (2.4% of their mean size), and 0.05 eV at worst."], "search": "At each count the learned potential PET-MAD began 64 to 128 relaxations, of ordered and random arrangements and of changes to the lowest. Another learned potential also ranked the lowest, with short anneals. DFT relaxed up to 5 of each count, and a lower one may exist.", "reaction": "H2O(g) → OH* + 0.5 H2(g)", "how_to_read": "A further copy's energy is the mean for those added since the row before. Structures have z from the clean slab's highest atom. Distances between copies leave out H. Only the last listed copy vibrates, with everything else still, and it needn't be a typical one.", "clean_face_in_rev-vdW-DF2": {"sides_Å": [[14.3, 0.0], [-4.64, 10.68]], "repeats_of_its_smallest_cell": 3, "work_function_eV": 4.94, "highest_atoms_Å": "Si 5.92 6.02 -2.36; Si 2.70 2.46 -2.36; Si 9.14 9.58 -2.36; Si 8.87 4.92 -1.91; Si 5.65 1.36 -1.91; Si -2.21 8.48 -1.91; Si 10.40 1.93 -1.41; Si 2.54 9.04 -1.41; Si -0.68 5.49 -1.41; Ta 6.73 8.53 -1.60; Ta 3.51 4.97 -1.60; Ta 0.29 1.41 -1.60; Ta 6.55 3.79 -1.23; Ta 3.32 0.23 -1.23; Ta 9.77 7.35 -1.23; Ta 7.91 0.91 -0.78; Ta 0.05 8.03 -0.78; Ta 11.13 4.47 -0.78; Si 12.21 0.26 -0.68; Si 4.35 7.38 -0.68; Si 1.12 3.83 -0.68; Si 7.38 6.23 -0.38; Si 4.16 2.67 -0.38; Si -3.71 9.79 -0.38; Si 4.90 9.77 -0.04; Si 1.68 6.21 -0.05; Si 12.76 2.65 -0.04; Si 8.87 3.31 0.00; Si 1.00 10.43 0.00; Si -2.22 6.87 0.00"}, "layers": [{"copies": 1, "per_nm²": 0.7, "each_further_copy_eV": {"rev-vdW-DF2": -1.17, "r²SCAN+rVV10": -1.31, "optB88-vdW": -1.21, "RPBE": -0.73, "range": "0.58 eV, 52% of their mean size (0.14 eV without RPBE)", "signs": "agree"}, "in_rev-vdW-DF2": {"copies_by_their_bonds": {"O to 1 Si and 1 Ta": 1}, "bonds_to_the_slab_Å": {"O–Si": "1.76", "O–Ta": "2.28"}, "mean_bader_charge_e": -0.79, "work_function_eV": 4.72, "largest_move_of_a_slab_atom_Å": 0.18, "the_last_copy's_wavenumbers_cm-1": "179 284 486 546 812 3574", "structure_Å": "O 6.59 0.47 1.05; H 6.21 1.25 1.49"}}, {"copies": 3, "per_nm²": 2.0, "each_further_copy_eV": {"rev-vdW-DF2": -1.16, "r²SCAN+rVV10": -1.31, "optB88-vdW": -1.2, "RPBE": -0.74, "range": "0.57 eV, 52% of their mean size (0.15 eV without RPBE)", "signs": "agree"}, "mean_of_all_copies_eV": {"rev-vdW-DF2": -1.16, "r²SCAN+rVV10": -1.31, "optB88-vdW": -1.2, "RPBE": -0.74}, "in_rev-vdW-DF2": {"copies_by_their_bonds": {"O to 1 Si and 1 Ta": 3}, "bonds_to_the_slab_Å": {"O–Si": "1.75", "O–Ta": "2.30"}, "to_the_nearest_other_copy_Å": "4.80", "mean_bader_charge_e": -0.8, "work_function_eV": 4.37, "largest_move_of_a_slab_atom_Å": 0.19, "the_last_copy's_wavenumbers_cm-1": "178 273 501 561 811 3548", "structure_Å": "O 9.78 4.04 1.06; H 9.40 4.85 1.45; O -1.30 7.59 1.06; H -1.68 8.41 1.45; O 6.56 0.48 1.06; H 6.18 1.29 1.45"}}, {"copies": 6, "per_nm²": 3.9, "mean_of_all_copies_eV": {"rev-vdW-DF2": -1.11, "r²SCAN+rVV10": -1.24, "optB88-vdW": -1.17, "RPBE": -0.69}, "in_rev-vdW-DF2": {"copies_by_their_bonds": {"O to 1 Si and 1 Ta": 5, "O to 1 Si": 1}, "bonds_to_the_slab_Å": {"O–Si": "1.66 to 1.77", "O–Ta": "2.25 to 2.37"}, "to_the_nearest_other_copy_Å": "2.52 to 4.77", "mean_bader_charge_e": -0.8, "work_function_eV": 4.11, "largest_move_of_a_slab_atom_Å": 1.0, "the_last_copy_is_bonded": "O to 1 Si and 1 Ta", "the_last_copy's_wavenumbers_cm-1": "172 238 488 571 824 3465", "structure_Å": "O 6.57 0.48 1.06; H 6.18 1.30 1.41; O -1.36 7.60 1.09; H -1.79 8.42 1.41; O 1.22 6.90 0.80; H 0.84 6.92 1.70; O 2.63 5.23 2.05; H 3.28 4.51 2.16; O 9.76 4.04 1.06; H 9.38 4.86 1.42; O 9.91 8.79 0.68; H 9.00 9.06 0.96"}}, {"copies": 9, "per_nm²": 5.9, "mean_of_all_copies_eV": {"rev-vdW-DF2": -1.11, "r²SCAN+rVV10": -1.24, "optB88-vdW": -1.18, "RPBE": -0.7}, "in_rev-vdW-DF2": {"copies_by_their_bonds": {"O to 1 Si and 1 Ta": 6, "O to 1 Si": 3}, "bonds_to_the_slab_Å": {"O–Si": "1.65 to 1.77", "O–Ta": "2.24 to 2.39"}, "to_the_nearest_other_copy_Å": "2.52 to 4.31", "mean_bader_charge_e": -0.81, "work_function_eV": 4.06, "largest_move_of_a_slab_atom_Å": 1.07, "the_last_copy_is_bonded": "O to 1 Si and 1 Ta", "the_last_copy's_wavenumbers_cm-1": "168 234 485 555 824 3490", "structure_Å": "O 4.44 10.47 0.81; H 4.04 10.48 1.70; O 6.50 0.53 1.09; H 6.06 1.34 1.41; O -1.35 7.59 1.09; H -1.78 8.41 1.41; O 5.80 8.75 2.07; H 6.25 7.90 2.19; O 1.25 6.86 0.81; H 0.82 6.83 1.68; O 4.07 2.62 1.35; H 3.52 1.84 1.57; O 2.69 5.13 2.04; H 3.24 4.32 2.09; O 9.77 4.04 1.05; H 9.38 4.87 1.39; O 9.92 8.79 0.68; H 9.03 9.06 0.98"}}, {"copies": 12, "per_nm²": 7.9, "mean_of_all_copies_eV": {"rev-vdW-DF2": -1.08, "r²SCAN+rVV10": -1.19, "optB88-vdW": -1.15, "RPBE": -0.67}, "in_rev-vdW-DF2": {"copies_by_their_bonds": {"O to 1 Si and 1 Ta": 7, "O to 1 Si": 4, "O to 2 Si": 1}, "bonds_to_the_slab_Å": {"O–Si": "1.66 to 1.90", "O–Ta": "2.26 to 2.37"}, "to_the_nearest_other_copy_Å": "2.53 to 3.10", "mean_bader_charge_e": -0.81, "work_function_eV": 3.79, "largest_move_of_a_slab_atom_Å": 1.18, "the_last_copy_is_bonded": "O to 1 Si and 1 Ta", "the_last_copy's_wavenumbers_cm-1": "201 272 491 604 839 3482", "structure_Å": "O 8.68 6.69 0.83; H 9.11 5.89 1.21; O -0.93 2.64 1.76; H -0.44 1.83 2.01; O 5.98 8.87 2.06; H 6.76 8.30 2.17; O 4.11 2.65 1.37; H 3.55 1.90 1.67; O 6.46 5.23 0.66; H 5.54 5.49 0.87; O 1.40 6.96 0.85; H 1.01 7.04 1.74; O 4.46 10.45 0.81; H 4.01 10.39 1.67; O 6.50 0.52 1.08; H 6.06 1.34 1.39; O 9.79 4.06 1.05; H 10.21 3.53 1.76; O 1.28 4.28 0.98; H 0.52 4.11 1.60; O 3.34 5.58 2.05; H 3.62 4.66 2.22; O -1.27 7.56 1.09; H -1.71 8.39 1.37"}}, {"copies": 15, "per_nm²": 9.8, "mean_of_all_copies_eV": {"rev-vdW-DF2": -1.04, "r²SCAN+rVV10": -1.15, "optB88-vdW": -1.12, "RPBE": -0.62}, "in_rev-vdW-DF2": {"copies_by_their_bonds": {"O to 1 Si and 1 Ta": 8, "O to 1 Si": 5, "O to 2 Si": 1, "O to 1 Ta": 1}, "bonds_to_the_slab_Å": {"O–Si": "1.67 to 1.84", "O–Ta": "2.04 to 2.43"}, "to_the_nearest_other_copy_Å": "2.53 to 3.24", "mean_bader_charge_e": -0.8, "work_function_eV": 3.74, "largest_move_of_a_slab_atom_Å": 1.2, "the_last_copy_is_bonded": "O to 1 Si and 1 Ta", "the_last_copy's_wavenumbers_cm-1": "188 272 491 699 933 3496", "structure_Å": "O 1.38 6.90 0.90; H 1.87 7.62 1.34; O 3.25 5.46 2.05; H 3.66 4.57 2.16; O 6.50 0.52 1.09; H 6.01 1.33 1.37; O 4.47 10.46 0.80; H 4.07 10.47 1.69; O -1.27 7.92 1.08; H -0.82 7.40 1.78; O 1.20 4.28 0.87; H 0.60 4.23 1.65; O 6.52 5.24 0.64; H 5.58 5.49 0.82; O 5.95 8.86 2.06; H 6.70 8.24 2.17; O 4.25 2.68 1.34; H 3.71 1.83 1.48; O 12.11 5.48 1.15; H 11.41 5.45 1.83; O 3.01 0.50 0.95; H 2.20 0.18 1.41; O 10.17 10.03 1.36; H 10.01 9.18 1.81; O 9.76 3.98 1.10; H 10.14 3.34 1.74; O -1.15 2.26 1.83; H -0.70 1.42 2.04; O 8.67 6.76 0.88; H 9.04 5.94 1.27"}}, {"copies": 18, "per_nm²": 11.8, "mean_of_all_copies_eV": {"rev-vdW-DF2": -1.03, "r²SCAN+rVV10": -1.14, "optB88-vdW": -1.12, "RPBE": -0.61}, "in_rev-vdW-DF2": {"copies_by_their_bonds": {"O to 1 Si and 1 Ta": 9, "O to 1 Si": 9}, "bonds_to_the_slab_Å": {"O–Si": "1.66 to 1.78", "O–Ta": "2.17 to 2.38"}, "to_the_nearest_other_copy_Å": "2.51 to 2.92", "mean_bader_charge_e": -0.8, "work_function_eV": 3.71, "largest_move_of_a_slab_atom_Å": 1.73, "the_last_copy_is_bonded": "O to 1 Si", "the_last_copy's_wavenumbers_cm-1": "171 191 552 572 928 3542", "structure_Å": "O 9.14 0.11 1.02; H 10.08 0.36 0.90; O -0.78 2.57 1.79; H -0.28 1.75 1.93; O 7.18 10.04 0.16; H 7.88 9.77 0.81; O 11.38 5.34 1.25; H 12.30 5.20 1.65; O 5.74 8.87 2.46; H 5.55 8.89 3.41; O -4.43 10.10 1.29; H -4.23 9.32 1.85; O -0.33 5.37 2.00; H -0.24 4.45 2.35; O 3.12 9.05 2.52; H 2.24 8.85 2.11; O 6.51 0.70 1.03; H 6.93 0.36 1.85; O 10.53 7.60 2.39; H 9.66 7.26 2.63; O 6.72 5.24 0.65; H 7.37 4.85 1.29; O 3.84 0.23 0.96; H 3.80 1.15 1.36; O 3.95 2.74 1.28; H 3.43 3.46 1.68; O -1.60 7.64 1.04; H -1.19 7.18 1.79; O 0.74 8.96 1.32; H -0.05 9.06 1.90; O 4.00 6.34 -0.04; H 3.44 6.19 0.79; O 2.26 5.72 1.75; H 2.18 6.26 2.56; O 8.87 3.81 1.59; H 9.69 4.28 1.85"}}, {"copies": 21, "per_nm²": 13.8, "mean_of_all_copies_eV": {"rev-vdW-DF2": -1.03, "r²SCAN+rVV10": -1.12, "optB88-vdW": -1.12, "RPBE": -0.57}, "in_rev-vdW-DF2": {"copies_by_their_bonds": {"O to 1 Si": 11, "O to 1 Si and 1 Ta": 10}, "bonds_to_the_slab_Å": {"O–Si": "1.63 to 1.76", "O–Ta": "2.19 to 2.39"}, "to_the_nearest_other_copy_Å": "2.51 to 2.99", "mean_bader_charge_e": -0.8, "work_function_eV": 3.98, "largest_move_of_a_slab_atom_Å": 1.65, "the_last_copy_is_bonded": "O to 1 Si and 1 Ta", "the_last_copy's_wavenumbers_cm-1": "247 413 566 921 1182 2751", "structure_Å": "O 2.12 6.07 1.72; H 2.27 5.40 2.41; O 6.92 5.34 0.42; H 7.27 4.89 1.24; O 3.11 9.20 2.44; H 3.28 8.86 3.33; O 3.19 2.64 1.38; H 2.23 2.59 1.20; O 5.71 9.02 2.58; H 6.47 8.41 2.34; O 5.55 3.11 0.67; H 5.92 2.29 1.09; O 0.72 8.89 1.33; H 1.61 8.67 1.71; O -0.36 5.26 1.92; H -0.40 4.28 2.05; O 7.69 7.43 1.77; H 8.61 7.48 2.14; O 9.13 0.19 0.99; H 9.87 0.79 1.35; O 6.47 0.65 1.07; H 6.94 0.22 1.83; O 7.19 9.94 0.04; H 7.80 9.63 0.74; O -1.62 7.80 0.91; H -1.28 8.09 1.78; O -0.78 2.55 1.69; H -0.05 2.59 1.01; O 8.70 3.68 1.64; H 9.50 3.97 2.12; O 3.76 0.18 0.99; H 3.59 1.09 1.40; O 11.43 5.51 1.28; H 12.38 5.40 1.64; O 10.46 7.67 2.35; H 10.29 8.64 2.29; O 11.05 1.82 1.92; H 11.54 1.34 2.61; O -4.41 10.07 1.29; H -4.46 11.01 1.57; O 3.99 6.36 -0.01; H 3.36 6.27 0.78"}}, {"copies": 27, "per_nm²": 17.7, "mean_of_all_copies_eV": {"rev-vdW-DF2": -0.91, "r²SCAN+rVV10": -1.02, "optB88-vdW": -1.01, "RPBE": -0.41}, "in_rev-vdW-DF2": {"copies_by_their_bonds": {"O to 1 Si": 15, "O to 1 Si and 1 Ta": 8, "O to 1 Si and 2 Ta": 3, "O to 2 Si": 1}, "bonds_to_the_slab_Å": {"O–Si": "1.67 to 1.88", "O–Ta": "2.15 to 2.42"}, "to_the_nearest_other_copy_Å": "2.42 to 2.69", "mean_bader_charge_e": -0.81, "work_function_eV": 3.07, "largest_move_of_a_slab_atom_Å": 1.56, "the_last_copy_is_bonded": "O to 1 Si", "the_last_copy's_wavenumbers_cm-1": "166 279 373 577 888 3622", "structure_Å": "O 7.47 3.47 2.50; H 7.76 2.83 3.18; O -2.52 5.23 2.43; H -1.66 5.31 2.87; O 3.78 -0.19 2.63; H 2.88 -0.57 2.50; O 8.12 5.95 1.94; H 7.99 5.15 2.51; O -2.97 9.15 1.86; H -3.49 8.62 2.49; O 4.79 2.48 2.08; H 5.62 3.00 2.08; O 2.93 5.02 1.94; H 3.12 5.49 2.76; O 5.11 9.34 1.60; H 4.87 10.01 2.28; O 13.95 1.41 2.01; H 14.09 1.83 2.88; O 1.46 0.24 0.10; H 1.65 0.87 0.87; O 4.62 3.84 0.03; H 4.69 4.45 0.82; O 7.76 7.43 0.04; H 7.93 8.09 0.78; O 8.30 1.39 1.31; H 7.42 0.91 1.64; O 12.22 3.10 0.83; H 12.09 3.70 1.62; O 0.58 8.77 1.15; H 1.25 8.33 1.73; O 6.78 11.22 0.78; H 6.62 12.19 0.92; O 0.11 3.92 1.73; H 1.08 3.86 1.88; O 3.01 7.59 1.46; H 3.95 7.87 1.59; O -1.46 7.22 0.98; H -1.86 8.04 1.41; O 6.14 0.28 2.03; H 5.76 1.03 2.55; O 10.25 6.90 1.08; H 9.44 6.42 1.52; O 9.68 3.69 1.00; H 9.96 4.01 1.88; O 0.97 6.40 0.81; H 0.45 5.58 1.02; O 2.73 9.69 -0.20; H 2.87 9.08 0.58; O 13.52 -1.14 1.37; H 13.41 -0.27 1.83; O 2.43 2.28 1.45; H 2.65 2.31 2.40; O 5.66 6.08 1.42; H 5.85 6.47 2.30"}}], "denser_layers": "With 28 copies PET-MAD's relaxations left no such layer: two copies came within bonding distance (18 starts); one of the slab's atoms left its site (10 starts); a copy broke up (4 starts). DFT didn't try that count. So the last row is where the search ended, and a real layer may saturate before or after it.", "whether_the_methods_agree_on_further_copies": {"margin_eV": 0.05, "on_each_member's_sign": {"agree": 2, "disagree": 0}, "on_each_pair's_order": {"agree": 0, "disagree": 0, "too_close_to_tell": 1}}, "doubts": ["Some of these results are doubtful; see the notes after them."], "notes_on_the_results": {"doubts": ["With 6, 9, 12, 15, 18, 21, 27 in the cell, atoms of the slab move by up to 1.7 Å, which the listed structures don't show. So those energies include a lifting of atoms or a rebuilding of the face, which wasn't searched for itself. They can lie several eV a cell above the lowest, so no further copy's energy is listed between such a row and the next."]}, "run_times": ["a search for a fragment's layers with the learned potential PET-MAD (153 atoms): 7,088 s on 16 vCPUs (AMD EPYC).", "anneals by molecular dynamics, and relaxations with a learned potential, and not DFT, 9 runs (89 to 141 atoms): 35 to 146 s each on one shared H100.", "relaxations with a learned potential, and not DFT, 9 runs (89 to 141 atoms): 1 to 2 s each on one shared H100.", "rev-vdW-DF2 relaxation of a slab in our DFT code, 39 runs (87 to 141 atoms): 36 to 448 s each on 16 vCPUs (AMD EPYC).", "rev-vdW-DF2 single point on a slab in our DFT code, with a search for lower electronic states, 11 runs (87 to 141 atoms): 24 to 900 s each on 16 vCPUs (AMD EPYC).", "r²SCAN+rVV10 single point on a slab in our DFT code, with a search for lower electronic states, 10 runs (87 to 141 atoms): 135 to 361 s each on 16 vCPUs (AMD EPYC).", "optB88-vdW single point on a slab in our DFT code, with a search for lower electronic states, 10 runs (87 to 141 atoms): 43 to 365 s each on 16 vCPUs (AMD EPYC).", "RPBE single point on a slab in our DFT code, with a search for lower electronic states, 10 runs (87 to 141 atoms): 48 to 107 s each on 16 vCPUs (AMD EPYC).", "rev-vdW-DF2 force constants of an adsorbate by finite differences in our DFT code, 9 runs (89 to 141 atoms): 260 to 488 s each on 16 vCPUs (AMD EPYC)."]}